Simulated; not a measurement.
{"formula": "MgCd2Se3", "space_group": "Imm2", "property": "surface energy and band edges", "of": {"face": "(0 1 0)", "termination": "CdSe, with MgSe at 2.10 Å beneath it as cut"}, "method": {"name": "r²SCAN+rVV10 on a slab, with HSE06 for the band edges that are marked so", "program": "dft", "known_error": "In our tests on ten faces, ionisation energies were on average 0.4 eV off in HSE06 and 0.8 in r²SCAN, and up to 1.1 and 1.7 too low (MgO), and seven faces' affinities 0.3 and 0.4 eV off on average, and up to 0.9 and 1.2; the surface energy is untested."}, "notes": ["The cut breaks 7.7 Cd–Se (2.64 Å) bonds per nm², for the two new faces together.", "The slab is bare and stoichiometric. A learned potential (PET-OMat) chose its cut and starting positions, from which r²SCAN+rVV10 relaxed it, with its middle held. A reconstruction may have been missed.", "The remaining notes are on the crystal's structure and ground state.", "The gap in r²SCAN+rVV10 is typically 20 to 30% too narrow, by our tests."], "structure": {"cell": {"a": 4.279, "b": 12.809, "c": 6.035}, "sites": [["Mg", "2a", 0, 0, 0], ["Cd", "4d", 0, 0.3343, 0.9967], ["Se", "2b", 0, 0.5, 0.7349], ["Se", "4d", 0, 0.1628, 0.7537]], "relaxed_in": "r²SCAN+rVV10", "starting_structure": "a calculated one from the Alexandria database", "slab": {"atoms": 18, "thickness_A": 19.2, "surface_cell": {"a": 4.28, "b": 6.03, "gamma": 90.0}}}, "values": {"surface_energy_J_per_m2": 0.49, "ionisation_energy_eV": 6.36, "electron_affinity_eV": 4.67, "ionisation_energy_hse06_eV": 6.64, "electron_affinity_hse06_eV": 4.48, "gap_at_face_eV": 1.69, "tensile_surface_stress_averaged_over_directions_N_per_m": 0.1, "outer_atoms_move_out_from_slab_middle_A": {"Se": 0.18, "Cd": -0.53}}, "ground_state": {"method": "r²SCAN+rVV10", "program": "dft", "energy_above_hull_meV_per_atom": 9, "magnetic_order": "none"}, "run_times": {"this_property": ["The learned potential PET-OMat, first guess at the structure, which DFT may not use (6 atoms): 6 s on 4 vCPUs (AMD EPYC).", "The learned potential PET-OMat, screening and relaxations of candidate slabs, 3 runs (at most 128 atoms): from 25 s (1 face) to 4.8 min (14 faces) on 16 vCPUs, summing to 6.0 min.", "r²SCAN+rVV10 relaxation in a fixed cell, 4 runs (cell with vacuum): from 33 s (12 atoms, 12 k-points, 4 steps) to 1.9 min (30 atoms, 6 k-points, 4 steps) on 4 vCPUs (Intel Xeon), summing to 5.7 min.", "r²SCAN+rVV10 relaxation in a fixed cell, 2 runs (48 atoms, 6 k-points, cell with vacuum, 4 steps): 50 to 69 s each on 16 vCPUs (AMD EPYC).", "r²SCAN+rVV10 single point, 10 runs: from 5 s (6 atoms, 96 k-points) to 1.9 min (30 atoms, 6 k-points, cell with vacuum) on 4 vCPUs, summing to 5.9 min.", "r²SCAN+rVV10 single point, 3 runs (cell with vacuum): from 20 s (30 atoms, 4 k-points) to 62 s (48 atoms, 6 k-points) on 16 vCPUs (AMD EPYC), summing to 2.1 min.", "r²SCAN+rVV10 single point with band energies, 3 runs: from 6 s (6 atoms, 48 k-points, bands at 1 k-point) to 93 s (18 atoms, 20 k-points, bands at 26 k-points, cell with vacuum) on 4 vCPUs, summing to 1.8 min.", "r²SCAN+rVV10 single point with band energies, 2 runs (48 atoms, cell with vacuum): 82 s (8 k-points, bands at 14 k-points) and 1.7 min (6 k-points, bands at 17 k-points) on 16 vCPUs (AMD EPYC).", "HSE06 single point (6 atoms, 72 k-points): 11 s on 16 vCPUs (AMD EPYC).", "HSE06 single point, 3 runs (cell with vacuum): from 62 s (12 atoms, 6 k-points) to 17 min (30 atoms, 4 k-points) on 16 vCPUs (AMD EPYC), summing to 24 min.", "Together these used 11 vCPU-hours.", "These runs were for 3 cuts of its faces together."]}}